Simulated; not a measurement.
{"formula": "MgHfCuIn", "space_group": "P4mm", "property": "plasma frequency and Fermi velocity", "method": {"name": "r²SCAN", "program": "The DFT code and BoltzTraP2 26.3.1", "known_error": "In our tests on 28 metals, its plasma frequencies missed the measured ones by 13% in the median and were mostly too high, most of all in the magnets Fe and FeSn, at 1.7 and 2.6 times the measured."}, "notes": ["BoltzTraP2 interpolated the bands from 252 irreducible k-points. The sums over the Fermi surface are at 300 K, without spin–orbit coupling. The plasma frequency is Drude's, unscreened. All electrons are taken to have one mean free path λ, which isn't calculated. Correlations that make electrons heavier are left out.", "These are the figures of the magnetic order that is given, and can change much with that order."], "caution": "The crystal's structure or ground state is in some doubt; see the notes after the results.", "structure": {"cell": {"a": 3.123, "c": 7.719}, "sites": [["Mg", "1a", 0, 0, 0], ["Hf", "1a", 0, 0, 0.4219], ["Cu", "1b", 0.5, 0.5, 0.2071], ["In", "1b", 0.5, 0.5, 0.7105]], "relaxed_in": "r²SCAN", "starting_structure": "a calculated one from the Alexandria database"}, "values": {"plasma_frequency_eV": 4.46, "rms_fermi_velocity_1e5_m_per_s": 4.98, "resistivity_times_mean_free_path_1e-16_ohm_m2": 13.4, "lowest_plasma_frequency_eV": 3.85, "highest_plasma_frequency_eV": 4.74, "resistivity_times_mean_free_path_along_best_axis_1e-16_ohm_m2": 12.2, "resistivity_times_mean_free_path_along_worst_axis_1e-16_ohm_m2": 16.5, "spin_polarisation_of_current_percent": -9}, "ground_state": {"method": "r²SCAN", "program": "dft", "energy_above_hull_meV_per_atom": 74, "magnetic_order": "ferromagnetic", "kind_of_order_is_decided_in_this_method": false}, "notes_on_the_results": {"notes": ["The plasma frequency is 4.74 eV in the ab plane and 3.85 along c, with a root mean square of 4.46.", "The resistivity times λ is 12.2 × 10⁻¹⁶ Ω m² in the ab plane and 16.5 along c, with a harmonic mean of 13.4.", "The mean plasma frequency is 3.01 eV for the majority spin and 3.30 eV for the minority spin, which add in squares. In these sums the two spins have 0.23 and 0.35 states per eV and atom, with root-mean-square velocities of 5.36 and 4.72 × 10⁵ m/s. With one relaxation time, the current's spin polarisation is 9%, in favour of the minority spin.", "The remaining notes are on the crystal's structure and ground state.", "The magnetic order is undecided, since the lowest states are too close to rank with confidence. DFT often gives a metal weak moments that the real one lacks, so this one's may not be real."]}, "run_times": {"this_property": ["r²SCAN single point with band energies, 3 runs (4 atoms, 2,700 k-points, spin-polarised): from 17 s (bands at 105 k-points) to 20 s (bands at 320 k-points) on 16 vCPUs (AMD EPYC), summing to 56 s.", "BoltzTraP2, band interpolation and Boltzmann transport, 2 runs (4 atoms, 6 bands): 14 s (252 irreducible k-points) and 15 s (105 irreducible k-points) on 4 vCPUs (AMD EPYC).", "Together these used 17 vCPU-minutes."]}}